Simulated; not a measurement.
{"material": "P4/mmm MnAl(201) on P6₃/mmc Pr(0001)", "family": "joints between two conductors", "design": {"substrate": "Pr", "film": "MnAl", "fit": 1}, "method": "One abrupt interface between two stoichiometric slabs in vacuum, at 0 K, with the film strained to the substrate. Indices are on the axes of each space group's standard setting. Each crystal was relaxed beforehand in r²SCAN+rVV10 in VASP. The learned potential PET-MAD ranked its faces and endings, and with D3 chose the arrangement, and but for magnetic metals and some other magnets set the film's thinning and inner displacements and each slab's far face, which DFT holds as they are. r²SCAN+rVV10 in our DFT code (PAW, 480 eV, dipole correction) relaxed up to 6 Å on each side of the interface, and the same atoms of each slab alone, for up to three pairs of endings. The values are those of the pair with the highest work of separation less the cost of its two cuts, which is the potential's less what the bare slabs gain in DFT.", "check_against_measurements": {"summary": "The works were compared with published values for 30 pairs. The 6 pairs of solid elements, whose values rest on estimated surface energies, were 0.27 J/m² off (root mean square), but the 24 of a metal on a carbide, nitride or boride, mostly measured as liquid drops and then raised by 28% (the median by which the solid metals' calculated surface energies exceed their liquids' measured surface tensions), were 1.3 J/m² too high on average, and their differences hardly beat predicting none (1.15 against 1.26 J/m²). The work functions of 41 faces, nearly all of elements, were 0.31 eV off, and 0.11 eV too low on average. Works between other compounds, and the distance, are unchecked. About a fifth of the library was added after this comparison: most of its magnets, ordered alloys and semimetals, every crystal of over 24 atoms, and those with Pr, Nd or a noble gas.", "properties": {"work of separation": {"bar": "missed, with an error in a change of 1.18 J/m², against a bar of 0.45 and 1.44 for predicting no change", "least_change_taken_as_resolved": "1.45 J/m²"}, "contact potential": {"bar": "missed, with an error in a change of 0.41 eV, against a bar of 0.30 and 0.82 for predicting no change", "least_change_taken_as_resolved": "0.45 eV"}}}, "warnings": ["r²SCAN often makes a magnetic metal's moments too large, as it may MnAl's.", "The 4f electrons of Pr are held in the core, as for a trivalent atom, by pslibrary's PAW files with an added f projector that was set by agreement with VASP.", "Nothing tests how far the two crystals would react in time, or whether this interface could be grown. Other faces, endings or oxygen contents can give very different values."], "caution": "Some of these results are doubtful; see the notes after them.", "substrate": {"formula": "Pr", "space_group": "P6_3/mmc", "lattice_lengths_A": [3.727, 3.727, 11.948], "face": "(0001)", "cells_in_the_ending": 1, "outer_planes_before_relaxing": "Pr, Pr at 3.0 Å", "bare_work_function_eV": 3.34}, "film": {"formula": "MnAl", "space_group": "P4/mmm", "lattice_lengths_A": [2.79, 2.79, 3.52], "face": "(201)", "cells_in_the_ending": 1, "outer_planes_before_relaxing": "Mn, Al at 0.6 Å, Mn at 1.3 Å, Al at 1.9 Å", "on_the_relaxed_bare_face": "each element's outermost atom lies at a depth of 0.0 Å for Mn and 0.6 Å for Al", "note": "The lattice lengths are the unstrained crystal's, and the bare levels the strained film's.", "bare_work_function_eV": 4.25}, "fit": "7 cells of MnAl(201) on 12 of Pr(0001), with [10-2] along [11-20], in 144.4 Å² and 174 atoms; the film is strained by −0.9% and −1.6% in the plane and +1.3% along its normal", "values": {"work_of_separation_J_per_m2": 2.32, "shortest_distance_across_A": 2.68, "contact_potential_eV": 0.91}, "standard_errors": {}, "definitions": {"work_of_separation_J_per_m2": "The energy to part the interface into two relaxed slabs, with the film still strained.", "shortest_distance_across_A": "The shortest distance between an atom of the substrate and one of the film.", "contact_potential_eV": "The film's work function less the substrate's, on the bare faces that join."}, "search": ["the learned potential PET-MAD, with D3's dispersion, relaxed 32 placings of 2 pairs of endings, and has a work of separation of 3.20 J/m² for this one", "Pr ends, before relaxing and in one cell of its face, in Pr, Pr at 3.0 Å", "MnAl ends, before relaxing and in one cell of its face, in Mn, Al at 0.6 Å, Mn at 1.3 Å, Al at 1.9 Å", "MnAl's (201) is (221) on the fcc-like axes that are often used for it", "the potential has no spin, and was given La in place of Pr and Cr in place of Mn", "in the search, magnetic MnAl kept its bulk's structure throughout"], "other_endings": ["1 more pair of endings gave no result in DFT"], "bonding": "shortest distance across 2.68 Å (Mn–Pr, the film's atom first); contacts within 1.17 times their covalent radii and 0.7 Å of both atoms' shortest: Mn–Pr 18.7 per nm² at 2.68–3.55 Å, Al–Pr 7.6 per nm² at 2.99–3.50 Å", "magnetism": ["bulk MnAl is antiferromagnetic, with 3.1 µB on Mn, which came lowest from 6 collinear starts in VASP's r²SCAN before it was relaxed, by 30 meV for each magnetic atom; longer and non-collinear orders weren't tried, and the real crystal's may differ", "in our DFT code's spheres, which differ from VASP's, its magnetic atoms nearest the interface have 3.2 to 3.5 µB on Mn, against 3.9 µB on Mn at the bare face; inside the slab they have 3.0 to 3.1 µB on Mn", "MnAl's cells are counted as magnetic ones, and its slab's moments needn't cancel", "with spins started as in the bulk, the joined cell has 19.2 µB, and its parts 28.3"], "moments_of_the_structures_atoms_bohr_magnetons": [-0.16, -0.02, 0.03, -0.09, -0.16, -0.03, 0.08, -0.11, -0.15, -0.07, 0.07, -0.16, -0.16, -0.02, 0.02, -0.09, -0.15, -0.03, 0.07, -0.06, -0.16, -0.03, 0.07, -0.07, -0.15, -0.08, 0.06, -0.16, -0.17, -0.02, 0.0, -0.1, -0.16, -0.05, 0.12, -0.03, -0.16, -0.04, 0.07, -0.16, -0.15, -0.08, 0.05, -0.14, -0.16, -0.05, 0.12, -0.01, -0.02, 3.59, -0.03, -3.19, -0.01, 3.09, -0.0, -3.06, 0.0, 3.09, 0.0, -3.06, -0.0, 3.04, 0.01, -3.32, -0.03, 3.37, -0.02, 3.58, -0.03, -3.18, -0.01, 3.08, -0.0, -3.07, 0.0, 3.06, 0.0, -3.03, 0.0, 3.1, -0.0, -3.44, -0.02, 3.32, -0.02, 3.58, -0.03, -3.19, -0.0, 3.08, -0.0, -3.06, 0.0, 3.05, 0.0, -3.01, -0.0, 3.08, 0.0, -3.08, -0.02, 3.31, -0.02, 3.58, -0.03, -3.18, -0.01, 3.08, -0.0, -3.06, 0.0, 3.02, 0.0, -3.01, -0.01, 3.13, 0.0, -3.35, -0.02, 3.17, -0.02, 3.59, -0.03, -3.19, -0.01, 3.09, -0.0, -3.05, 0.0, 3.06, 0.0, -3.02, -0.0, 3.08, -0.0, -3.13, -0.02, 3.37, -0.02, 3.58, -0.03, -3.18, -0.01, 3.08, -0.0, -3.07, -0.0, 3.07, 0.0, -3.05, -0.01, 3.05, 0.01, -3.47, -0.04, 3.34, -0.02, 3.59, -0.03, -3.18, -0.01, 3.09, -0.0, -3.06, 0.0, 3.09, 0.0, -3.06, 0.0, 3.03, 0.0, -3.4, -0.02, 3.49], "structure": {"cell_A": [[-7.454, 0.0, 0.0], [0.0, -19.367, 0.0], [0.0, 0.0, 35.84]], "symbols": "Pr Pr Pr Pr Pr Pr Pr Pr Pr Pr Pr Pr Pr Pr Pr Pr Pr Pr Pr Pr Pr Pr Pr Pr Pr Pr Pr Pr Pr Pr Pr Pr Pr Pr Pr Pr Pr Pr Pr Pr Pr Pr Pr Pr Pr Pr Pr Pr Al Mn Al Mn Al Mn Al Mn Al Mn Al Mn Al Mn Al Mn Al Mn Al Mn Al Mn Al Mn Al Mn Al Mn Al Mn Al Mn Al Mn Al Mn Al Mn Al Mn Al Mn Al Mn Al Mn Al Mn Al Mn Al Mn Al Mn Al Mn Al Mn Al Mn Al Mn Al Mn Al Mn Al Mn Al Mn Al Mn Al Mn Al Mn Al Mn Al Mn Al Mn Al Mn Al Mn Al Mn Al Mn Al Mn Al Mn Al Mn Al Mn Al Mn Al Mn Al Mn Al Mn Al Mn Al Mn Al Mn Al Mn Al Mn Al Mn Al Mn Al Mn Al Mn Al Mn", "substrate_atoms": 48, "positions_from_the_learned_potential_A": [[-5.59, -13.99, 7.02], [-5.58, -16.15, 9.8], [-3.95, -15.34, 12.54], [-6.39, -16.39, 16.2], [-1.86, -13.99, 7.02], [-1.85, -16.15, 9.8], [-0.19, -14.92, 13.02], [-2.47, -16.5, 15.4], [-3.72, -10.77, 7.02], [-3.72, -12.92, 9.8], [-1.71, -11.97, 12.95], [-3.93, -13.39, 15.38], [-5.59, -7.54, 7.02], [-5.58, -9.69, 9.8], [-3.99, -8.8, 12.51], [-6.33, -10.0, 16.17], [-7.45, -10.77, 7.02], [-7.44, -12.92, 9.8], [-5.71, -11.73, 13.0], [-7.37, -13.21, 16.45], [-1.86, -7.54, 7.02], [-1.85, -9.69, 9.8], [-0.23, -8.41, 13.04], [-2.42, -9.95, 15.38], [-3.72, -4.31, 7.02], [-3.72, -6.46, 9.8], [-1.72, -5.55, 12.97], [-3.96, -6.73, 15.41], [-5.59, -1.08, 7.02], [-5.58, -3.24, 9.8], [-4.0, -2.36, 12.49], [-6.32, -3.58, 16.14], [-7.45, -4.31, 7.02], [-7.44, -6.46, 9.8], [-5.83, -5.29, 12.83], [-7.45, -6.7, 16.57], [-1.86, -1.08, 7.02], [-1.85, -3.24, 9.8], [-0.24, -2.01, 13.01], [-2.53, -3.45, 15.44], [-3.72, -17.22, 7.02], [-3.72, -0.01, 9.8], [-1.7, -18.5, 12.98], [-4.02, -0.33, 15.4], [-7.45, -17.22, 7.02], [-7.44, -0.01, 9.8], [-5.84, -18.23, 12.85], [-0.04, -0.29, 16.58], [-5.88, -15.78, 28.82], [-0.54, -14.4, 28.17], [-2.66, -15.78, 27.51], [-4.77, -14.4, 26.85], [-6.89, -15.78, 26.19], [-1.55, -14.4, 25.54], [-3.67, -15.78, 24.88], [-5.78, -14.4, 24.22], [-0.45, -15.78, 23.57], [-2.56, -14.4, 22.91], [-4.68, -15.78, 22.25], [-6.8, -14.4, 21.59], [-1.46, -15.78, 20.94], [-3.57, -14.4, 20.28], [-5.69, -15.78, 19.62], [-0.35, -14.4, 18.97], [-2.47, -15.78, 18.31], [-4.59, -14.4, 17.65], [-5.88, -18.55, 28.82], [-0.54, -17.16, 28.17], [-2.66, -18.55, 27.51], [-4.77, -17.16, 26.85], [-6.89, -18.55, 26.19], [-1.55, -17.16, 25.54], [-3.67, -18.55, 24.88], [-5.78, -17.16, 24.22], [-0.45, -18.55, 23.57], [-2.56, -17.16, 22.91], [-4.68, -18.55, 22.25], [-6.8, -17.16, 21.59], [-1.46, -18.55, 20.94], [-3.57, -17.16, 20.28], [-5.69, -18.55, 19.62], [-0.35, -17.16, 18.97], [-2.47, -18.55, 18.31], [-4.59, -17.16, 17.65], [-5.88, -1.95, 28.82], [-0.54, -0.56, 28.17], [-2.66, -1.95, 27.51], [-4.77, -0.56, 26.85], [-6.89, -1.95, 26.19], [-1.55, -0.56, 25.54], [-3.67, -1.95, 24.88], [-5.78, -0.56, 24.22], [-0.45, -1.95, 23.57], [-2.56, -0.56, 22.91], [-4.68, -1.95, 22.25], [-6.8, -0.56, 21.59], [-1.46, -1.95, 20.94], [-3.57, -0.56, 20.28], [-5.69, -1.95, 19.62], [-0.35, -0.56, 18.97], [-2.47, -1.95, 18.31], [-4.59, -0.56, 17.65], [-5.88, -4.71, 28.82], [-0.54, -3.33, 28.17], [-2.66, -4.71, 27.51], [-4.77, -3.33, 26.85], [-6.89, -4.71, 26.19], [-1.55, -3.33, 25.54], [-3.67, -4.71, 24.88], [-5.78, -3.33, 24.22], [-0.45, -4.71, 23.57], [-2.56, -3.33, 22.91], [-4.68, -4.71, 22.25], [-6.8, -3.33, 21.59], [-1.46, -4.71, 20.94], [-3.57, -3.33, 20.28], [-5.69, -4.71, 19.62], [-0.35, -3.33, 18.97], [-2.47, -4.71, 18.31], [-4.59, -3.33, 17.65], [-5.88, -7.48, 28.82], [-0.54, -6.1, 28.17], [-2.66, -7.48, 27.51], [-4.77, -6.1, 26.85], [-6.89, -7.48, 26.19], [-1.55, -6.1, 25.54], [-3.67, -7.48, 24.88], [-5.78, -6.1, 24.22], [-0.45, -7.48, 23.57], [-2.56, -6.1, 22.91], [-4.68, -7.48, 22.25], [-6.8, -6.1, 21.59], [-1.46, -7.48, 20.94], [-3.57, -6.1, 20.28], [-5.69, -7.48, 19.62], [-0.35, -6.1, 18.97], [-2.47, -7.48, 18.31], [-4.59, -6.1, 17.65], [-5.88, -10.25, 28.82], [-0.54, -8.86, 28.17], [-2.66, -10.25, 27.51], [-4.77, -8.86, 26.85], [-6.89, -10.25, 26.19], [-1.55, -8.86, 25.54], [-3.67, -10.25, 24.88], [-5.78, -8.86, 24.22], [-0.45, -10.25, 23.57], [-2.56, -8.86, 22.91], [-4.68, -10.25, 22.25], [-6.8, -8.86, 21.59], [-1.46, -10.25, 20.94], [-3.57, -8.86, 20.28], [-5.69, -10.25, 19.62], [-0.35, -8.86, 18.97], [-2.47, -10.25, 18.31], [-4.59, -8.86, 17.65], [-5.88, -13.01, 28.82], [-0.54, -11.63, 28.17], [-2.66, -13.01, 27.51], [-4.77, -11.63, 26.85], [-6.89, -13.01, 26.19], [-1.55, -11.63, 25.54], [-3.67, -13.01, 24.88], [-5.78, -11.63, 24.22], [-0.45, -13.01, 23.57], [-2.56, -11.63, 22.91], [-4.68, -13.01, 22.25], [-6.8, -11.63, 21.59], [-1.46, -13.01, 20.94], [-3.57, -11.63, 20.28], [-5.69, -13.01, 19.62], [-0.35, -11.63, 18.97], [-2.47, -13.01, 18.31], [-4.59, -11.63, 17.65]], "relaxed_positions_A": [[-5.59, -13.99, 7.02], [-5.58, -16.15, 9.8], [-3.91, -15.29, 12.63], [-6.38, -16.26, 16.11], [-1.86, -13.99, 7.02], [-1.85, -16.15, 9.8], [-0.14, -15.05, 12.91], [-2.4, -16.45, 15.54], [-3.72, -10.77, 7.02], [-3.72, -12.92, 9.8], [-1.76, -11.96, 12.86], [-3.87, -13.31, 15.33], [-5.59, -7.54, 7.02], [-5.58, -9.69, 9.8], [-3.93, -8.79, 12.62], [-6.33, -9.96, 16.07], [-7.45, -10.77, 7.02], [-7.44, -12.92, 9.8], [-5.67, -11.83, 12.87], [-7.4, -13.12, 16.34], [-1.86, -7.54, 7.02], [-1.85, -9.69, 9.8], [-0.15, -8.58, 12.92], [-2.38, -9.94, 15.56], [-3.72, -4.31, 7.02], [-3.72, -6.46, 9.8], [-1.77, -5.49, 12.86], [-3.87, -6.75, 15.34], [-5.59, -1.08, 7.02], [-5.58, -3.24, 9.8], [-3.95, -2.32, 12.62], [-6.4, -3.54, 16.15], [-7.45, -4.31, 7.02], [-7.44, -6.46, 9.8], [-5.69, -5.38, 12.81], [-7.44, -6.75, 16.39], [-1.86, -1.08, 7.02], [-1.85, -3.24, 9.8], [-0.15, -2.16, 12.94], [-2.55, -3.44, 15.52], [-3.72, -17.22, 7.02], [-3.72, -0.01, 9.8], [-1.76, -18.44, 12.87], [-3.91, -0.24, 15.32], [-7.45, -17.22, 7.02], [-7.44, -0.01, 9.8], [-5.71, -18.29, 12.8], [0.02, -0.18, 16.42], [-5.8, -15.76, 28.91], [-0.47, -14.38, 28.25], [-2.58, -15.76, 27.6], [-4.7, -14.38, 26.94], [-6.82, -15.76, 26.28], [-1.48, -14.38, 25.62], [-3.6, -15.76, 24.97], [-5.71, -14.38, 24.31], [-0.37, -15.76, 23.65], [-2.5, -14.38, 23.0], [-4.63, -15.77, 22.34], [-6.75, -14.39, 21.67], [-1.43, -15.77, 21.04], [-3.56, -14.37, 20.4], [-5.67, -15.8, 19.7], [-0.32, -14.4, 19.05], [-2.47, -15.73, 18.48], [-4.63, -14.44, 17.81], [-5.8, -18.53, 28.91], [-0.47, -17.15, 28.25], [-2.58, -18.53, 27.6], [-4.7, -17.15, 26.94], [-6.82, -18.53, 26.28], [-1.48, -17.15, 25.62], [-3.6, -18.53, 24.97], [-5.71, -17.15, 24.31], [-0.37, -18.53, 23.65], [-2.5, -17.15, 23.0], [-4.63, -18.54, 22.35], [-6.75, -17.15, 21.68], [-1.42, -18.52, 21.05], [-3.55, -17.18, 20.39], [-5.7, -18.56, 19.73], [-0.32, -17.17, 19.0], [-2.4, -18.56, 18.33], [-4.52, -17.27, 17.81], [-5.8, -1.93, 28.91], [-0.47, -0.55, 28.25], [-2.58, -1.93, 27.6], [-4.7, -0.55, 26.94], [-6.82, -1.93, 26.28], [-1.48, -0.55, 25.62], [-3.6, -1.93, 24.97], [-5.71, -0.55, 24.31], [-0.37, -1.93, 23.65], [-2.5, -0.54, 23.01], [-4.62, -1.93, 22.35], [-6.76, -0.56, 21.72], [-1.43, -1.94, 21.08], [-3.51, -0.56, 20.37], [-5.69, -1.94, 19.77], [-0.35, -0.57, 19.23], [-2.33, -1.89, 18.32], [-4.6, -0.64, 17.9], [-5.8, -4.7, 28.91], [-0.47, -3.31, 28.25], [-2.58, -4.7, 27.6], [-4.7, -3.31, 26.94], [-6.82, -4.7, 26.28], [-1.48, -3.31, 25.62], [-3.6, -4.7, 24.97], [-5.71, -3.31, 24.31], [-0.37, -4.7, 23.65], [-2.5, -3.31, 23.02], [-4.62, -4.69, 22.35], [-6.77, -3.31, 21.71], [-1.43, -4.69, 21.07], [-3.51, -3.3, 20.39], [-5.68, -4.67, 19.76], [-0.33, -3.31, 19.07], [-2.36, -4.75, 18.35], [-4.42, -3.28, 17.92], [-5.8, -7.46, 28.91], [-0.47, -6.08, 28.25], [-2.58, -7.46, 27.6], [-4.7, -6.08, 26.94], [-6.82, -7.46, 26.28], [-1.48, -6.08, 25.62], [-3.6, -7.46, 24.97], [-5.71, -6.08, 24.31], [-0.37, -7.46, 23.65], [-2.5, -6.08, 23.0], [-4.64, -7.45, 22.35], [-6.76, -6.06, 21.7], [-1.42, -7.47, 21.04], [-3.53, -6.07, 20.37], [-5.69, -7.43, 19.72], [-0.34, -6.04, 19.18], [-2.44, -7.45, 18.36], [-4.63, -5.94, 17.84], [-5.8, -10.23, 28.91], [-0.47, -8.85, 28.25], [-2.58, -10.23, 27.6], [-4.7, -8.85, 26.94], [-6.82, -10.23, 26.28], [-1.48, -8.85, 25.62], [-3.6, -10.23, 24.97], [-5.71, -8.85, 24.31], [-0.37, -10.23, 23.65], [-2.5, -8.84, 23.0], [-4.63, -10.23, 22.35], [-6.75, -8.85, 21.67], [-1.43, -10.23, 21.03], [-3.56, -8.81, 20.41], [-5.66, -10.21, 19.69], [-0.31, -8.83, 18.98], [-2.51, -10.23, 18.53], [-4.56, -8.72, 17.8], [-5.8, -13.0, 28.91], [-0.47, -11.61, 28.25], [-2.58, -13.0, 27.6], [-4.7, -11.61, 26.94], [-6.82, -13.0, 26.28], [-1.48, -11.61, 25.62], [-3.6, -13.0, 24.97], [-5.71, -11.61, 24.31], [-0.37, -13.0, 23.65], [-2.5, -11.62, 23.0], [-4.65, -13.0, 22.36], [-6.75, -11.6, 21.67], [-1.41, -12.99, 21.01], [-3.57, -11.63, 20.41], [-5.7, -13.0, 19.7], [-0.32, -11.59, 19.01], [-2.49, -12.99, 18.38], [-4.61, -11.61, 17.75]], "largest_force_eV_per_A": 0.265}, "notes_on_the_results": {"warnings": ["The MnAl that is made as a ferromagnet has extra Mn (Fang et al., Sci. Rep. 8, 2525), which this crystal lacks.", "Relaxation hadn't settled in the joined cell (0.27 eV/Å)."]}, "run_times": ["structure search with the learned potential PET-MAD and D3 (174 atoms): 274 s on 16 vCPUs (AMD EPYC).", "r²SCAN+rVV10 relaxation of a slab in our DFT code, 7 runs (126 to 174 atoms): 352 to 10,096 s each on 16 vCPUs (AMD EPYC, Intel Xeon).", "r²SCAN+rVV10 single point of a slab in our DFT code (174 atoms): 1,884 s on 60 vCPUs (Intel Xeon).", "r²SCAN+rVV10 relaxation of a slab in our DFT code (48 atoms): 1,056 s on 16 vCPUs (Intel Xeon).", "r²SCAN+rVV10 single point of a slab in our DFT code (48 atoms): 309 s on 16 vCPUs (Intel Xeon).", "r²SCAN+rVV10 single point of a slab in our DFT code, 2 runs (126 atoms): 159 to 177 s each on 16 vCPUs (Intel Xeon).", "a step, with no result: 13,166 s on 60 vCPUs (Intel Xeon).", "a step, with no result as it stopped with an error, 2 runs: 6,992 to 10,121 s each on 16 vCPUs (Intel Xeon)."]}